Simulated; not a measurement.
{"formula": "CsIrTaO6", "space_group": "Imma", "property": "altermagnetism and spin splitting", "method": {"name": "r²SCAN", "program": "dft", "known_error": "Its classing of a given order agreed with a second analysis for all 137 antiferromagnets in our tests, so it is as sure as the calculated order and structure."}, "notes": ["These values belong to the calculated collinear order, which may well not be the real one, and another order would have others.", "In the calculated order, spins are opposed in half of the Ir–Ir pairs at 3.61 Å. The real crystal's pattern can be another.", "The values leave out spin–orbit coupling.", "The remaining notes are on the crystal's structure and ground state.", "The ground state's band edges weren't searched for again with spin–orbit coupling, so its gap with that may be too wide. The ground state's two gaps alone don't show whether spin–orbit coupling has inverted the bands.", "The magnetic orders were compared without spin–orbit coupling, which is strong on Ir, and can change which is lowest.", "r²SCAN can choose the wrong magnetic order, or give one to a crystal that really has none."], "caution": "The crystal's structure or ground state is in some doubt; see the notes after the results.", "values": {"is_altermagnet": false, "largest_spin_moment_within_a_sphere_μB": 1.01, "best_other_order_less_best_altermagnet_meV_per_magnetic_atom": -33}, "structure": {"cell": {"a": 7.219, "b": 7.378, "c": 10.382}, "sites": [["Cs", "4e", 0, 0.25, 0.6264], ["Ir", "4c", 0.25, 0.25, 0.25], ["Ta", "4a", 0, 0, 0], ["O", "4e", 0, 0.25, 0.3133], ["O", "4e", 0, 0.25, 0.9362], ["O", "16j", 0.1923, 0.067, 0.1268]], "relaxed_in": "r²SCAN", "starting_structure": "a calculated one from the Alexandria database"}, "ground_state": {"method": "r²SCAN", "program": "dft", "energy_above_hull_meV_per_atom": 12, "magnetic_order": "antiferromagnetic"}, "notes_on_the_results": {"notes": ["It isn't an altermagnet, since a translation takes one spin's atoms to the other's, which makes the two spins' bands the same at every k-point. Of the orders that were searched, the best altermagnet lies 33 meV per Ir higher. That compares the best order of each sort on the structure and k-points of the search's rougher runs, and so leaves out what each gains by relaxing.", "The remaining notes are on the crystal's structure and ground state.", "In its magnetic order, a distortion shifts atoms by up to 0.05 Å, which is averaged out in the structure that is given.", "Without a U, the gap in r²SCAN of a compound with moments on an open d shell can be several times too narrow."]}}